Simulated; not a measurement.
{"formula": "C5H4O2N2", "space_group": "P2_1", "property": "effective masses", "method": {"name": "r²SCAN+rVV10 without spin–orbit coupling or phonons, as the bare bands' conductivity masses, averaged over each edge's carriers at 300 K", "program": "The DFT code and BoltzTraP2 26.3.1"}, "notes": ["A carrier's mass is the harmonic mean over directions.", "The distance to the next band is the least at one k-point, among the states within 0.1 eV of the edge.", "Coordinates of k are in the reciprocal axes of the conventional cell.", "The remaining notes are on the crystal's structure and ground state.", "In a crystal of molecules, the gap in r²SCAN+rVV10 was typically 35 to 45% narrower than by G₀W₀ in our tests."], "values": {"electron_mass_mₑ": 7.3, "electron_masses_by_direction_mₑ": {"along b": 4.5, "at 11° from a": 7.0, "at 11° from the normal to the ab plane": 24}, "electron_density_of_states_mass_mₑ": 13, "effective_density_of_conduction_states_at_300_K_per_cm3": 1.2e+21, "conduction_bottom_at": "near k = (0.08, 0, −0.25)", "distance_to_the_next_conduction_band_eV": 0.0, "hole_mass_mₑ": 3.4, "hole_masses_by_direction_mₑ": {"along b": 1.4, "at 16° from c": 7.8, "at 16° from the normal to the bc plane": 31}, "hole_density_of_states_mass_mₑ": 5.3, "effective_density_of_valence_states_at_300_K_per_cm3": 3e+20, "valence_top_at": "Γ", "distance_to_the_next_valence_band_eV": 0.27}, "structure": {"cell": {"a": 3.537, "b": 11.146, "c": 6.169, "beta": 94.07}, "sites": [["C", "2a", 0.0761, 0, 0.0327], ["C", "2a", 0.1537, 0.1147, 0.9566], ["C", "2a", 0.2779, 0.9178, 0.7247], ["C", "2a", 0.3534, 0.0314, 0.6458], ["C", "2a", 0.3574, 0.8073, 0.5971], ["H", "2a", 0.0404, 0.4881, 0.8106], ["H", "2a", 0.0973, 0.1943, 0.0496], ["H", "2a", 0.404, 0.252, 0.6581], ["H", "2a", 0.468, 0.0458, 0.4898], ["O", "2a", 0.271, 0.7074, 0.6561], ["O", "2a", 0.4699, 0.3314, 0.5802], ["N", "2a", 0.1368, 0.9019, 0.9181], ["N", "2a", 0.2916, 0.1292, 0.7628]], "relaxed_in": "r²SCAN+rVV10", "starting_structure": "a measured one from the Crystallography Open Database"}, "ground_state": {"method": "r²SCAN+rVV10", "program": "dft", "energy_above_hull_meV_per_atom": 244, "magnetic_order": "none"}, "notes_on_the_results": {"notes": ["The remaining notes are on the crystal's structure and ground state.", "Its volume ends 8% smaller than in the measured structure from which it began. The calculation leaves out thermal and zero-point expansion.", "Another structure of this formula, a measured one (COD 2237770) in space group P2_1/m, made of separate C₅H₄O₂N₂ molecules whose atoms are bonded differently, lies 15 meV per atom below the crystal."], "on_the_method": {"known_error": "We have no test on crystals of molecules or on bands as narrow as its electrons' and holes', whose masses depend strongly on the functional, and whose real carriers often hop as small polarons."}}, "run_times": {"this_property": ["r²SCAN+rVV10 single point with band energies, 6 runs (26 atoms, 48 k-points): from 8 s (bands at 76 k-points) to 32 s (bands at 320 k-points) on 16 vCPUs, summing to 92 s.", "r²SCAN+rVV10 single point with band energies (26 atoms, 48 k-points, bands at 1 k-point): 8 s on 4 vCPUs (AMD EPYC).", "BoltzTraP2, band interpolation and Boltzmann transport (26 atoms, 6 bands, 619 irreducible k-points): 26 s on 4 vCPUs (Intel Xeon).", "Together these used 27 vCPU-minutes."]}}